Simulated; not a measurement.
{"formula": "ErMoO4Cl", "space_group": "C2/m", "property": "point defect", "of": {"defect": "interstitial H"}, "method": {"name": "r²SCAN supercell at one k-point, searched from several starting structures in PBEsol, corrected for its size, and set against HSE06's band edges", "program": "VASP 6.6.1, with our DFT code for the band edges and the permittivity, and pydefect 0.10.1 for the correction"}, "notes": ["Charges from +1 to −1 were calculated, in a supercell of 56 atoms whose images lie 9.9 Å apart. There, at one mean-value k-point, away from Γ, VASP relaxed twelve defect structures with PBEsol, and then, with r²SCAN, the best at each charge that the defect held. A relaxation stops, often at its first step in the second functional, once it is predicted to gain under 4 meV more in the first or 8 meV in the second, and that gain is counted. One that runs out of steps may have up to 50 meV left. The size correction (after Kumagai and Oba) uses a static permittivity of 8.2 to 10.2 by axis.", "Aligned by the mean electrostatic potential, HSE06's valence-band top lies 0.51 eV below r²SCAN's, and its conduction-band bottom 0.34 eV above r²SCAN's, whose gap is 2.91 eV with the supercell's settings. The 4f electrons of Er are held in the core, so any band edge, level or trapping that they would bring is left out. Unless it is said below, a deep level stays put while those edges move, so its depth changes by that edge's shift.", "Only its likeliest places were calculated, so a lower one may have been missed. Only the nearest neighbours are listed, so longer bonds may be left out. In such a compound of Mo, HSE06's gap may be too wide as well as too narrow, and the levels' depths err with it. The edges' error also passes into the formation energies of charged states, and of those with a shallow or localised carrier.", "The remaining notes are on the crystal's structure and ground state.", "Er is calculated as trivalent, with its 4f electrons held in the core, so their moment and levels are left out. Its PAW file is pslibrary's, regenerated with an added f projector that was set by agreement with VASP.", "The gap in r²SCAN is usually too narrow, but the 4f levels that are left out, above all Pr's and Tb's, can really lie inside a wide gap, and make the real one narrower still."], "caution": "Some of these results are doubtful; see the notes after them.", "values": {"host_band_gap_eV": 3.76, "stable_charges": [1, 0, -1], "transition_levels": [{"charges": "+1/0", "above_valence_band_eV": 2.62, "below_conduction_band_eV": 1.14, "kind": "electron localised at the defect"}, {"charges": "0/-1", "above_valence_band_eV": null, "below_conduction_band_eV": null}], "formation_energy_with_fermi_level_at_valence_band_top_eV": {"+1": -1.11, "0": 1.51, "-1": 4.89}, "formation_energy_with_fermi_level_in_mid_gap_eV": 0.77, "growth_for_these_energies": {"favours_the_defect": "most", "chemical_potentials_from_elements_at_0_K_eV": {"H": -0.71}, "in_equilibrium_with": ["H₂ gas at 1000 K and 1 bar"]}, "unpaired_electrons": {"+1": 0, "0": 1, "-1": 0}, "capture_of_a_carrier": {"charge_before": 0, "captures": "hole", "zero_phonon_line_eV": 2.62, "relaxation_energy_eV": 1.23, "mean_phonon_energy_meV": 74, "huang_rhys_factor": 16.6, "classical_barrier_to_nonradiative_capture_eV": 0.39, "emission_peak_if_radiative_eV": 1.39, "emission_width_at_300_K_eV": 0.75}}, "structure": {"cell": {"a": 10.157, "b": 7.162, "c": 6.785, "beta": 107.41}, "sites": [["Er", "4i", 0.2229, 0, 0.1105], ["Mo", "4i", 0.3626, 0, 0.7314], ["O", "4i", 0.2954, 0, 0.4636], ["O", "4i", 0.4569, 0, 0.1989], ["O", "8j", 0.2006, 0.309, 0.1534], ["Cl", "4i", 0.0093, 0, 0.7645]], "relaxed_in": "r²SCAN", "starting_structure": "a calculated one from the Materials Project"}, "ground_state": {"method": "r²SCAN", "program": "our DFT code", "energy_above_hull_meV_per_atom": 0, "magnetic_order_without_4f_moments": "none"}, "notes_on_the_results": {"notes": ["At the level (+1/0) the electron is localised on a single Mo (one with 4 O neighbours). Its energy is taken from the orbital that it fills, in the distorted cell with that orbital empty, since r²SCAN would spread it out, and moves with the conduction-band bottom from r²SCAN to HSE06. The level (0/−1) isn't settled, since if the localised electron comes out too deep, it comes out too near the conduction band. The crossing (+1/−1) doesn't depend on that, and lies 3.00 eV above the valence-band top.", "At a charge of +1, it has 2 Cl at 1.50 to 1.63 Å. At a charge of −1, it has 1 Mo at 1.70 Å. At a charge of 0 the defect has the localised electron. 68% of its orbital is on one Mo, with 15% in all on two O nearby. The Mo's 4 bonds to O, of 1.74 to 1.79 Å, lengthen by between 0.02 and 0.10 Å.", "At a charge of 0 the defect can capture a hole from the valence-band top, which frees 2.62 eV. The atoms then move, by 3.1 amu^½ Å in mass-weighted distance, and give 1.23 eV to phonons, so the emission peaks at 1.39 eV. Of that relaxation, 0.35 eV is the correction for the cell's size, mostly for the ions' polarisation beyond it. The motion and its forces are only those within the cell. By the forces that set off that motion, the phonons' mean energy is 74 meV, and so the Huang–Rhys factor is 17. That makes the band 0.71 eV wide at half its height in the cold, and 0.75 eV at 300 K. The two states' parabolas cross 0.39 eV up, which is the classical barrier to capture without light. Any error in HSE06's gap passes into these energies. Stiff modes rule the phonons' mean energy, so the Huang–Rhys factor is a lower bound. The hole is taken from its band's edge, though by this method it first traps itself in this crystal, by 0.87 eV, which would lower the zero-phonon line by as much. In our tests in GaN, this method's emission peaks were 0.15 to 0.9 eV too low.", "By this method an electron also traps itself in the perfect crystal, by 0.76 eV, so no more than the rest of its depth binds it to the defect.", "These numbers aren't settled, and are only for information. Counted from the valence-band top, the runs put the level (0/−1) at 3.38 eV.", "H₂ is taken as no richer than at 1000 K and 1 bar, and all else is at 0 K. Steam and hydrogen's other gaseous compounds are counted only as solids at 0 K, so in a crystal that hydrogen reduces easily the true formation energy is higher. With the Fermi level less than 1.11 eV above the valence-band top its energy is below zero, so it would form until it had pushed the Fermi level back."], "on_the_method": {"known_error": "This sort of defect wasn't checked systematically, but donors' levels deeper than 0.1 eV were 0.4 eV from measured ones on average, and anion vacancies' 0.6 eV; formation energies were 0.5 eV off for Schottky and Frenkel pairs, nearly all in halides, and a like calculation of neutral oxygen vacancies was 0.8 eV off."}}, "run_times": {"this_property": ["Our DFT code, r²SCAN single point (14 atoms, 48 k-points): 9 s on 4 vCPUs (AMD EPYC).", "Our DFT code, HSE06 single point with band energies (14 atoms, 48 k-points, bands at 5 k-points): 2.3 min on 16 vCPUs (AMD EPYC).", "Our DFT code, r²SCAN single point with band energies (14 atoms, 84 k-points, bands at 4 k-points): 12 s on 4 vCPUs (AMD EPYC).", "Our DFT code, r²SCAN DFPT Γ-point phonons, permittivity and Born charges with their ground state (14 atoms, 48 k-points): 4.8 min on 16 vCPUs (AMD EPYC).", "pydefect, finite-size charge corrections, 20 runs: 2 to 4 s each on 4 vCPUs, summing to 52 s.", "Its runs, timed or not, include those on the perfect crystal, and any on an element, but not those behind its hull of competing phases."]}}